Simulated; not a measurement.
{"material": "amorphous SiO₂/largely crystalline HfO₂ with an oxide layer of 75% Sn and 25% Mg", "family": "dipole layers between amorphous silica and largely crystalline hafnia", "design": {"dopant": "Sn", "codopant": "Mg", "share": 25}, "added_cations_1e14_per_cm2": {"Mg": 1.81, "Sn": 5.44}, "method": "Learned potentials made this structure. NEP89 quenched the two films, and PET-MAD relaxed them, and then, with every mass set to 25 u, melted the middle of the stack at 5000 K, held it at 3200 K for 4.5 ps, cooled it to 1400 K in 9 ps and then to 100 K, and relaxed it. r²SCAN at 500 eV (PAW, Γ point, dipole correction) then relaxed it for up to 12 steps, towards 0.12 eV/Å. Atoms tagged 0 stayed where the potentials put them, and those tagged 2 moved as one body. The undoped stacks' and crystalline oxides' values were calculated beforehand in the DFT code, with the same PAW files. A threshold shift is the vacuum step of a blank, which is the same stack with a layer of HfO₂, less this stack's.", "check_against_measurements": "This method missed its check: for six elements, differences between mean shifts were 0.32 V off, where 0.25 was allowed and predicting no change gives 0.44. That supports a large change's direction, and not its size. The other quantities are unchecked. No measured shift was compared for Sn.", "limits": "There is no silicon channel, gate metal or fixed charge, and the layer was put at the interface by hand. The potentials have no explicit long-range electrostatics. PET-MAD's energies favour large dipoles more than r²SCAN's do, so it probably exaggerates differences between layers. The slab's free faces can set its gap. The melt's height is fixed by an assumed volume for each oxide, which the added thickness mostly repeats.", "note": "This is one small glass. Its step scatters from glass to glass by 0.6 to 1.2 V, depending on the layer, so only the mean of many is a prediction. A state's shares are as the DFT code divides it among the atoms, and another division would give other shares.", "zero_of_the_shifts": "The blank only adds HfO₂ to HfO₂, which should shift nothing, yet its vacuum step lies 0.26 ± 0.05 V from that of the stack with no layer, for an unknown cause. So the zero of these shifts is unsure by about that much, and those from the blank were mostly more negative than the measured ones. This layer's mean shift is negative from the blank and positive from the stack with no layer, so the calculation doesn't show which way it moves a threshold.", "threshold_shift_of_all_cells_V": {"mean": -0.098, "standard_error": 0.077, "cells": 116, "mean_from_the_stack_with_no_layer": 0.179}, "r2SCAN": {"vacuum_step_hafnia_less_silica_eV": -2.101, "slab_gap_eV": 2.11, "highest_filled_state_shares": {"Si": 0.04, "O": 0.95, "Hf": 0.0, "Sn": 0.0, "Mg": 0.01}, "lowest_empty_state_shares": {"Si": 0.01, "O": 0.56, "Hf": 0.09, "Sn": 0.32, "Mg": 0.01}, "threshold_shift_V": 0.248, "largest_force_left_eV_per_angstrom": 0.42, "dopants": {"Mg": {"effective_coordination_number": 4.07, "oxygen_bond_angstrom": 2.01, "share_of_its_oxygens_on_Si": 0.67, "share_of_its_oxygens_on_Hf": 0.44}, "Sn": {"effective_coordination_number": 4.92, "oxygen_bond_angstrom": 2.045, "share_of_its_oxygens_on_Si": 0.28, "share_of_its_oxygens_on_Hf": 0.64}}, "Si_O_Si_bridges": 43, "oxygens_on_one_Si": 10, "O_O_bonds": 0}, "structure_from_the_learned_potentials": {"cell_angstrom": [10.5, 10.5, 29.0], "elements": "Si Si Si O O O O O Si O O O O O O O O O Si O Si O O O Si O O O O O Si O Si O O Si Si O Si Si Si O O O Si O O O Si O O Si O Si Si O O O O O O O O Si O O O Si Si O Si Si Hf O O Hf Hf O Hf O O O O O O Hf O Hf O Hf Hf O O Hf Hf O O O O Hf O O Hf O O O O Hf Hf Hf O Hf O O O O O Hf O O O O O Hf O Hf Hf O Hf O O O Hf O Hf O O O O O Hf O O O Sn O O O Sn O Sn O Mg O O Sn O O O Sn Mg O O Sn O O", "tags": "1010001100100101101101001010101101011000111101100110110100011001010110001221222122211212222212121222111211211122111121211121212211112222212111211111111111111111111111", "positions_angstrom": [[0.864, 6.105, 15.756], [5.356, 6.507, 5.879], [6.695, 1.875, 10.11], [4.18, 5.397, 5.718], [1.628, 4.806, 5.646], [1.114, 8.47, 7.813], [4.947, 4.137, 12.398], [3.962, 2.993, 10.112], [8.049, 5.33, 6.091], [6.78, 2.412, 8.544], [7.516, 8.545, 11.176], [6.089, 2.103, 6.027], [2.906, 4.525, 7.942], [8.078, 3.059, 16.082], [0.042, 10.028, 6.014], [6.845, 10.228, 13.022], [1.288, 7.725, 15.766], [6.75, 5.894, 5.286], [2.723, 5.637, 9.187], [5.253, 8.207, 12.439], [1.043, 8.726, 6.221], [5.757, 5.703, 17.88], [2.514, 9.02, 5.662], [9.442, 9.755, 8.347], [0.983, 1.75, 9.408], [4.476, 9.098, 7.565], [9.426, 9.968, 12.231], [7.927, 3.803, 6.599], [1.526, 10.234, 12.598], [8.487, 1.21, 6.796], [0.252, 4.663, 10.345], [0.162, 1.147, 10.674], [0.017, 8.71, 8.971], [0.162, 4.692, 11.902], [3.513, 2.834, 6.005], [4.005, 1.523, 9.48], [7.858, 10.027, 11.751], [0.571, 7.324, 5.56], [4.574, 1.642, 6.378], [4.758, 7.742, 8.399], [3.67, 3.836, 11.448], [7.755, 0.771, 10.69], [5.305, 0.974, 10.312], [4.206, 10.426, 13.599], [0.358, 5.767, 5.999], [2.462, 1.03, 9.545], [0.695, 9.143, 10.36], [5.62, 6.753, 7.462], [9.351, 6.058, 8.525], [1.227, 5.855, 9.756], [9.27, 4.894, 9.643], [4.083, 9.208, 5.984], [3.397, 5.248, 10.657], [6.471, 4.522, 11.909], [9.804, 0.37, 7.218], [9.574, 7.448, 9.279], [4.896, 7.964, 5.26], [0.142, 5.61, 7.62], [4.504, 1.344, 7.983], [1.316, 5.459, 17.232], [0.954, 3.328, 9.67], [0.369, 1.413, 7.923], [4.37, 0.25, 5.56], [6.16, 7.636, 11.199], [9.456, 5.36, 5.264], [0.178, 2.392, 17.144], [3.315, 7.041, 8.565], [0.35, 10.261, 11.478], [5.486, 9.428, 13.523], [8.207, 6.273, 7.411], [3.06, 4.377, 6.319], [7.349, 2.369, 7.008], [7.935, 7.504, 19.08], [9.889, 5.25, 23.684], [6.392, 8.057, 23.739], [8.038, 0.529, 19.453], [1.142, 9.208, 23.308], [9.891, 10.5, 23.685], [8.139, 3.958, 23.313], [3.406, 2.371, 15.078], [1.141, 7.738, 21.918], [1.139, 5.214, 21.726], [2.889, 5.25, 23.68], [1.107, 10.414, 18.233], [6.246, 1.293, 20.132], [2.891, 1.374, 22.21], [7.349, 7.988, 17.179], [8.142, 9.207, 23.313], [6.387, 2.808, 23.74], [6.39, 1.371, 22.215], [1.14, 3.958, 23.308], [8.138, 2.487, 21.926], [5.734, 3.87, 19.591], [2.891, 6.624, 22.21], [8.909, 4.294, 19.887], [4.649, 10.464, 21.727], [9.871, 6.327, 20.085], [2.891, 8.06, 23.735], [4.646, 5.214, 21.728], [4.641, 3.958, 23.31], [3.192, 4.47, 18.627], [2.933, 6.475, 20.162], [0.678, 9.439, 19.86], [8.141, 7.737, 21.924], [9.233, 9.022, 19.532], [10.034, 1.047, 20.049], [8.14, 5.211, 21.73], [1.288, 5.725, 19.291], [6.896, 3.954, 17.525], [2.997, 4.116, 16.487], [4.643, 7.738, 21.922], [9.888, 1.372, 22.213], [0.324, 3.842, 19.47], [2.834, 2.192, 17.617], [5.137, 2.919, 17.19], [6.032, 0.59, 15.649], [8.14, 10.462, 21.73], [5.621, 6.812, 16.251], [6.39, 5.248, 23.687], [2.996, 9.952, 16.073], [6.982, 5.393, 15.789], [8.191, 0.44, 17.524], [1.139, 10.463, 21.726], [9.682, 1.681, 15.682], [9.894, 8.06, 23.736], [4.499, 2.323, 19.183], [4.644, 9.208, 23.311], [1.138, 2.487, 21.919], [1.137, 1.952, 18.772], [2.808, 1.718, 20.129], [2.86, 9.234, 19.705], [4.712, 0.447, 18.298], [6.392, 6.622, 22.214], [4.641, 2.489, 21.92], [9.89, 6.623, 22.212], [6.391, 10.498, 23.689], [2.892, 0.001, 23.678], [1.719, 4.943, 14.928], [2.888, 2.81, 23.734], [6.383, 6.716, 20.154], [4.711, 5.582, 19.552], [1.082, 7.731, 18.641], [9.891, 2.81, 23.737], [8.21, 5.41, 18.448], [2.477, 8.7, 17.508], [8.079, 2.802, 18.902], [6.742, 9.233, 19.552], [7.518, 4.567, 13.099], [8.522, 4.557, 14.752], [2.574, 2.975, 12.43], [4.792, 9.435, 19.619], [9.921, 3.153, 14.298], [0.983, 3.95, 13.375], [9.164, 10.116, 15.243], [4.381, 7.974, 17.873], [2.602, 1.156, 13.628], [4.09, 5.627, 15.897], [9.813, 6.007, 15.301], [5.94, 8.557, 14.915], [4.254, 1.031, 16.387], [0.546, 9.478, 14.795], [0.928, 0.945, 14.776], [6.832, 3.275, 10.918], [7.389, 9.743, 16.112], [6.425, 6.034, 11.254], [5.429, 8.006, 9.81]]}, "structure_after_r2SCAN": {"cell_angstrom": [10.5, 10.5, 29.0], "elements": "Si Si Si O O O O O Si O O O O O O O O O Si O Si O O O Si O O O O O Si O Si O O Si Si O Si Si Si O O O Si O O O Si O O Si O Si Si O O O O O O O O Si O O O Si Si O Si Si Hf O O Hf Hf O Hf O O O O O O Hf O Hf O Hf Hf O O Hf Hf O O O O Hf O O Hf O O O O Hf Hf Hf O Hf O O O O O Hf O O O O O Hf O Hf Hf O Hf O O O Hf O Hf O O O O O Hf O O O Sn O O O Sn O Sn O Mg O O Sn O O O Sn Mg O O Sn O O", "tags": "1010001100100101101101001010101101011000111101100110110100011001010110001221222122211212222212121222111211211122111121211121212211112222212111211111111111111111111111", "positions_angstrom": [[0.922, 6.751, 15.389], [5.356, 6.507, 5.879], [6.75, 1.926, 10.102], [4.18, 5.397, 5.718], [1.628, 4.806, 5.646], [1.114, 8.47, 7.813], [5.023, 4.248, 12.344], [4.072, 3.04, 10.077], [8.049, 5.33, 6.091], [6.78, 2.412, 8.544], [7.608, 8.656, 11.1], [6.089, 2.103, 6.027], [2.906, 4.525, 7.942], [8.322, 3.698, 16.016], [0.042, 10.028, 6.014], [6.967, 10.439, 12.891], [1.336, 8.393, 15.395], [6.75, 5.894, 5.286], [2.725, 5.643, 9.167], [5.392, 8.361, 12.411], [1.043, 8.726, 6.221], [5.899, 6.359, 17.662], [2.514, 9.02, 5.662], [9.442, 9.755, 8.347], [1.02, 1.791, 9.375], [4.476, 9.098, 7.565], [9.54, 10.015, 12.233], [7.927, 3.803, 6.599], [1.547, 10.362, 12.625], [8.487, 1.21, 6.796], [0.257, 4.689, 10.311], [0.19, 1.183, 10.63], [0.017, 8.71, 8.971], [0.136, 4.779, 11.86], [3.513, 2.834, 6.005], [4.065, 1.551, 9.491], [7.979, 10.134, 11.662], [0.571, 7.324, 5.56], [4.574, 1.642, 6.378], [4.758, 7.742, 8.399], [3.754, 3.89, 11.402], [7.894, 0.861, 10.601], [5.379, 1.002, 10.316], [4.318, 10.738, 13.21], [0.358, 5.767, 5.999], [2.503, 1.097, 9.564], [0.74, 9.161, 10.344], [5.62, 6.753, 7.462], [9.351, 6.058, 8.525], [1.238, 5.878, 9.741], [9.266, 4.885, 9.622], [4.083, 9.208, 5.984], [3.425, 5.283, 10.621], [6.544, 4.608, 11.855], [9.804, 0.37, 7.218], [9.586, 7.444, 9.293], [4.896, 7.964, 5.26], [0.142, 5.61, 7.62], [4.504, 1.344, 7.983], [1.3, 6.155, 16.886], [0.975, 3.363, 9.646], [0.369, 1.413, 7.923], [4.37, 0.25, 5.56], [6.249, 7.742, 11.153], [9.456, 5.36, 5.264], [0.519, 2.995, 16.906], [3.315, 7.041, 8.565], [0.467, 10.324, 11.422], [5.557, 9.721, 13.327], [8.207, 6.273, 7.411], [3.06, 4.377, 6.319], [7.349, 2.369, 7.008], [8.132, 8.21, 18.902], [10.098, 5.962, 23.486], [6.601, 8.769, 23.542], [8.302, 1.139, 19.25], [1.351, 9.92, 23.11], [10.1, 11.212, 23.487], [8.348, 4.67, 23.115], [3.454, 2.935, 14.921], [1.35, 8.451, 21.72], [1.348, 5.926, 21.528], [3.098, 5.963, 23.482], [1.506, 11.069, 17.986], [6.538, 1.962, 19.929], [3.1, 2.087, 22.012], [7.495, 8.606, 16.999], [8.352, 9.92, 23.115], [6.596, 3.52, 23.542], [6.599, 2.084, 22.017], [1.349, 4.671, 23.11], [8.347, 3.199, 21.728], [5.84, 4.537, 19.423], [3.1, 7.337, 22.012], [9.184, 5.028, 19.708], [4.858, 11.176, 21.529], [10.086, 7.059, 19.875], [3.1, 8.773, 23.537], [4.855, 5.927, 21.53], [4.85, 4.67, 23.112], [3.262, 5.428, 18.226], [3.128, 7.162, 19.975], [1.034, 10.109, 19.657], [8.35, 8.45, 21.726], [9.469, 9.72, 19.288], [10.314, 1.712, 19.792], [8.349, 5.923, 21.532], [1.535, 6.478, 18.964], [7.137, 4.606, 17.391], [2.984, 4.808, 16.22], [4.852, 8.451, 21.724], [10.097, 2.084, 22.015], [0.585, 4.574, 19.201], [3.131, 3.002, 17.494], [5.583, 3.352, 17.169], [6.133, 1.196, 15.403], [8.349, 11.174, 21.532], [5.802, 7.285, 15.952], [6.599, 5.961, 23.489], [3.227, 10.76, 15.651], [7.179, 5.957, 15.546], [8.381, 1.107, 17.305], [1.348, 11.176, 21.528], [9.82, 2.192, 15.618], [10.103, 8.772, 23.538], [4.84, 2.841, 19.109], [4.853, 9.92, 23.113], [1.347, 3.199, 21.721], [1.398, 2.686, 18.597], [3.036, 2.428, 19.946], [3.029, 9.845, 19.891], [4.796, 0.995, 18.118], [6.601, 7.334, 22.016], [4.85, 3.201, 21.723], [10.099, 7.335, 22.014], [6.6, 11.21, 23.491], [3.101, 0.713, 23.481], [1.798, 5.578, 14.609], [3.098, 3.523, 23.536], [6.497, 7.44, 19.928], [4.865, 6.232, 19.339], [1.322, 8.45, 18.318], [10.1, 3.522, 23.539], [8.372, 6.119, 18.315], [2.469, 9.429, 16.943], [8.335, 3.529, 18.777], [6.878, 9.909, 19.296], [7.588, 4.623, 13.047], [8.714, 5.044, 14.534], [2.647, 3.083, 12.363], [4.884, 9.891, 19.29], [10.109, 3.623, 14.254], [1.194, 4.21, 13.257], [9.117, 10.706, 15.019], [4.324, 8.73, 17.576], [2.717, 1.323, 13.723], [4.24, 6.139, 15.608], [9.891, 6.652, 14.879], [5.963, 9.073, 14.824], [4.487, 1.812, 16.255], [0.217, 9.959, 14.186], [0.919, 1.317, 14.624], [6.894, 3.334, 10.894], [7.419, 10.356, 15.963], [6.524, 6.144, 11.238], [5.452, 8.048, 9.793]]}, "run_times": ["melt and quench of 2 cells with the learned potential PET-MAD, 64 runs (166 atoms): 2,126 to 6,181 s each on 4 vCPUs (AMD EPYC, Intel Xeon).", "r²SCAN relaxation, 127 runs (166 atoms): 137 to 1,280 s each on 16 vCPUs (AMD EPYC, Intel Xeon).", "HSE06 single point, 4 runs (166 atoms): 487 to 764 s each on 16 vCPUs (AMD EPYC, Intel Xeon)."]}